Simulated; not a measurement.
{"formula": "K3YNp2Te6", "space_group": "C2/m", "property": "band gap", "method": {"name": "HSE06, without phonons or spin–orbit coupling", "program": "dft", "known_error": "We have no test on such magnets, and in our tests on four magnetic dioxides of actinides HSE06 missed the measured gap by 0.3 eV on average."}, "notes": ["Whether the gap is direct is judged in the zone of the magnetic cell, which is twice as large as the crystal's primitive cell and folds its bands.", "Spin–orbit coupling, which is left out, splits a partly filled f shell, and may change this gap markedly.", "The remaining notes are on the crystal's structure and ground state.", "A partly filled 5f shell has several states in r²SCAN, and a calculation can end in one that is up to 0.1 eV per atom above the lowest, with another gap and another ranking of the magnetic orders.", "The ground state's moments on neptunium are the spins alone, without the orbital moments that spin–orbit coupling brings. The real moments on neptunium, and their order, may be quite different, or they may vanish.", "r²SCAN+rVV10 can choose the wrong magnetic order, or give one to a crystal that really has none."], "caution": "The crystal's structure or ground state is in some doubt; see the notes after the results.", "values": {"band_gap_eV": 1.73, "gap_type": "indirect", "least_direct_gap_eV": 1.88, "band_gap_with_spin_orbit_eV": null}, "structure": {"cell": {"a": 7.867, "b": 13.653, "c": 8.512, "beta": 108.05}, "sites": [["K", "2a", 0, 0, 0], ["K", "4g", 0, 0.3314, 0], ["Y", "2d", 0, 0.5, 0.5], ["Np", "4h", 0, 0.1662, 0.5], ["Te", "4i", 0.2445, 0, 0.7157], ["Te", "8j", 0.235, 0.3364, 0.7149]], "relaxed_in": "r²SCAN+rVV10", "starting_structure": "a calculated one from the Alexandria database"}, "ground_state": {"method": "r²SCAN+rVV10", "program": "dft", "energy_above_hull_meV_per_atom": 0, "band_gap_eV": 1.18, "band_gap_with_spin_orbit_eV": 0.89, "magnetic_order": "antiferromagnetic"}, "notes_on_the_results": {"notes": ["HSE06 with spin–orbit coupling isn't set up here for magnets. The change that the coupling makes in r²SCAN+rVV10 would leave a gap of 1.43 eV, but what it does to this partly filled shell there needn't hold in HSE06.", "The remaining notes are on the crystal's structure and ground state.", "In its magnetic order, a distortion strains the crystal by up to 0.2%, which is averaged out in the structure that is given.", "The ground state's band edges weren't searched for again with spin–orbit coupling, so its gap with that may be too wide."]}, "run_times": {"this_property": ["HSE06 single point with band energies, 2 runs (24 atoms, 8 k-points, bands at 6 k-points, spin-polarised): 47 min to 3.1 h each on 32 vCPUs (Intel Xeon).", "PBEsol+U single point, with its SCF unconverged (24 atoms, 4 k-points, spin-polarised): 3.5 min on 4 vCPUs (Intel Xeon).", "PBEsol+U single point (24 atoms, 4 k-points, spin-polarised): 5.3 min on 16 vCPUs (Intel Xeon).", "PBEsol+U single point (24 atoms, 4 k-points, spin-polarised): 37 s on 4 vCPUs (Intel Xeon).", "PBEsol+U search for the lowest filling of the orbitals (24 atoms, 4 k-points, spin-polarised, light settings): 13 min on 4 vCPUs (Intel Xeon).", "Together these used 127 vCPU-hours."]}}